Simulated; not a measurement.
{"formula": "MgAu2", "space_group": "Cmcm", "property": "electric field gradients and quadrupole couplings", "method": {"name": "r²SCAN", "program": "dft", "known_error": "These runs use's own PAW data, which differ from the ground state's."}, "notes": ["The gradients are for atoms at rest. Vzz is the tensor's principal value of largest size. A coupling is the size of eQVzz/h, for the isotope's tabulated quadrupole moment Q (Stone, IAEA, INDC(NDS)-0833, 2021).", "Spin–orbit coupling is left out, which can move the gradients at and beside Au. In our tests it moved some heavy elements' by next to nothing, and Bi's in Bi₂Se₃ by over half."], "caution": "Some of these results are doubtful; see the notes after them.", "structure": {"cell": {"a": 8.827, "b": 4.919, "c": 4.834}, "sites": [["Mg", "4c", 0, 0.212, 0.25], ["Au", "8g", 0.1615, 0.7065, 0.25]], "relaxed_in": "r²SCAN", "starting_structure": "a calculated one from the Alexandria database"}, "values": {"sites": {"Mg": {"Vzz_1e21_V_per_m2": 0.15, "asymmetry": 0.02, "isotope": "25Mg", "quadrupole_coupling_size_MHz": 0.72, "highest_NQR_line_MHz": 0.216}, "Au": {"Vzz_1e21_V_per_m2": -10.4, "asymmetry": 0.07, "Vzz_axis": "along a (along its bonds to Au and Mg)", "isotope": "197Au", "quadrupole_coupling_size_MHz": 137, "highest_NQR_line_MHz": 68.8}}}, "ground_state": {"method": "r²SCAN", "program": "dft", "energy_above_hull_meV_per_atom": 5, "magnetic_order": "none"}, "notes_on_the_results": {"notes": ["Among the atoms of Au, Vzz lies along 2 different directions.", "By Löwdin's projections in the DFT code, Au's d orbitals hold 9.82 electrons, and dxy + dx²−y² − (dxz + dyz)/2 − dz² is +0.01, with z along the axis of Vzz. These counts move charge from anions to cations, so they compare only between sites with like neighbours, and to about 0.03 electron. A positive imbalance makes Vzz more positive, but uneven p orbitals, which aren't counted, often outweigh it.", "The gradient at Au is less sure than the known error says. Those of linear gold(I) were 11 to 38% too small, and those of square-planar gold(III) up to 1.9 mm/s off, most of all where the measured one is near zero.", "At Mg, a coarser mesh of k-points may change the gradient by up to a quarter, or by 0.04 × 10²¹ V/m² where it is small."]}, "run_times": {"this_property": ["r²SCAN single point with electric field gradients (6 atoms, 3,888 k-points): 99 s on 4 vCPUs (Intel Xeon).", "r²SCAN single point with electric field gradients on a coarser k-mesh as a check (6 atoms, 1,944 k-points): 28 s on 4 vCPUs (Intel Xeon).", "r²SCAN single point (6 atoms, 800 k-points): 37 s on 4 vCPUs (Intel Xeon).", "Together these used 11 vCPU-minutes."]}}